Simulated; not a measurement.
{"formula": "SrRhPb", "space_group": "C2/m", "property": "Bader charges", "method": {"name": "r²SCAN, with Bader's analysis of the density", "program": "our DFT code", "known_error": "In our tests on over 100 crystals, our DFT code's and VASP's mean charges of an element differed by 0.01 e in the median, and by about 0.3 e at most, in perchlorates, where our DFT code's match a calculation with all the electrons."}, "notes": ["A Bader charge is not an oxidation state: in a salt it's usually smaller, and in an alloy it also counts how the atoms share the space.", "Our own script averages the atoms' charges, and gives any maximum of the density on a bond between two like atoms of a non-metal or metalloid to those atoms.", "Electrons between the atoms, as in an electride, count as an atom's unless the density has a maximum there.", "The values leave out spin–orbit coupling."], "values": {"mean_charges_e": {"Sr": 1.36, "Rh": -0.92, "Pb": -0.44}, "mean_basin_volumes_Å3": {"Sr": 20.7, "Rh": 25.7, "Pb": 34.4}}, "structure": {"cell": {"a": 12.533, "b": 4.593, "c": 5.715, "beta": 100.53}, "sites": [["Sr", "4i", 0.1245, 0, 0.3215], ["Rh", "4i", 0.2082, 0, 0.8786], ["Pb", "4i", 0.4057, 0, 0.1883]], "relaxed_in": "r²SCAN", "starting_structure": "a calculated one from the Alexandria database"}, "ground_state": {"method": "r²SCAN", "program": "our DFT code", "energy_above_hull_meV_per_atom": 0, "magnetic_order": "none"}, "run_times": {"this_property": ["Our DFT code, r²SCAN single point with Bader charges (6 atoms, 576 k-points): 46 s on 4 vCPUs (Intel Xeon)."]}}